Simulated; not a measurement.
{"formula": "FrNbV2O8", "space_group": "P-3m1", "property": "lattice thermal conductivity", "of": {"temperature_K": 300}, "method": {"name": "the phonons' Boltzmann equation by relaxation times, with three-phonon and isotope scattering, and wave-like tunnelling between branches, on forces from r²SCAN+U", "program": "The DFT code and phono3py 4.13, with our own scripts for the force constants", "known_error": "In our tests near 300 K, some in PBEsol, crystals that were too anharmonic for this method or had imaginary modes came out at 0.3 to 4 times the measured value."}, "notes": ["The crystal is taken as perfectly ordered, and any mixing of its elements on one kind of site, as in a solid solution, would usually lower the conductivity, and greatly if their masses differ widely.", "An element's sites are numbered in the order in which the structure lists them.", "Fr is taken as one isotope, and the defects that radioactive decay leaves in a real crystal, which lower its conductivity, are left out.", "The vibrations are calculated without spin–orbit coupling, which can shift them with such heavy atoms.", "The remaining notes are on the crystal's structure and ground state.", "Nearly all the compounds of Fr from which the hull is built are copies of like elements' compounds, so a missing competing phase is likelier than usual.", "In our tests on oxides, the gap in r²SCAN with a U missed measured ones by 0.5 eV on average, and was about as often too wide as too narrow."], "caution": "Some of these results are doubtful; see the notes after them.", "values": {"conductivity_W_per_m_K": null}, "structure": {"cell": {"a": 5.63, "c": 8.362}, "sites": [["Fr", "1a", 0, 0, 0], ["Nb", "1b", 0, 0, 0.5], ["V", "2d", "1/3", "2/3", 0.2959], ["O", "2d", "1/3", "2/3", 0.1029], ["O", "6i", 0.1637, 0.8363, 0.362]], "relaxed_in": "r²SCAN+U (U = 1 eV on V)", "starting_structure": "a guess, made by putting other elements into another crystal's structure, with its cell estimated from like compounds, by learned potentials and a fit to DFT's volumes"}, "ground_state": {"method": "r²SCAN+U", "program": "dft", "energy_above_hull_meV_per_atom": 0, "magnetic_order": "none"}, "notes_on_the_results": {"notes": ["The conductivity isn't settled, since the fitted force constants give imaginary phonons, among them one of 9i cm⁻¹ at A (in the Brillouin zone of P-3m1), moving the atoms mostly perpendicular to c, with 100% of its kinetic energy on O (100% on O2), which may be the fit's error or a real instability.", "With the imaginary modes simply left out, phono3py gives 1.2 W/(m K) at 300 K, as a mean over directions, with principal values from 0.50 to 1.6. That is by relaxation times and tunnelling, and without four-phonon scattering. It may be far off, and counts as no value. In our test in DFT, five real crystals with modes of up to 110i cm⁻¹ came out at 0.3 to 1.9 times their measured conductivities.", "In its harmonic spectrum, by frozen waves, a mode at Γ or on the zone's boundary is too soft, beside the calculation's noise, to be sure of its frequency or that it's real."]}, "run_times": {"this_property": ["Drawing of randomly displaced supercells: 1 s on 4 vCPUs (AMD EPYC).", "r²SCAN+U single point, 46 runs: from 33 s (48 atoms, 2×2×2 k-mesh) to 99 s (60 atoms, 2×2×2 k-mesh) on 16 vCPUs (Intel Xeon), summing to 41 min.", "r²SCAN+U single point, 48 runs: from 75 s (36 atoms, 6 k-points) to 3.2 min (60 atoms, 3 k-points) on 4 vCPUs (Intel Xeon), summing to 1.7 h.", "r²SCAN+U DFPT permittivity and Born charges with their ground state (12 atoms, 100 k-points, 144-point k-mesh for the field's response in a reduced basis, 384-point k-mesh for the sum of the electric susceptibility): 3.6 min on 16 vCPUs (Intel Xeon).", "phono3py, harmonic phonons, after a fit of force constants to given forces (12 atoms, 847 q-points): 31 s on 16 vCPUs (AMD EPYC).", "phono3py, phonon Boltzmann transport by relaxation times with three-phonon scattering, after a fit of force constants to given forces (12 atoms, 847 q-points): 2.5 min on 16 vCPUs (AMD EPYC).", "Together these used 20 vCPU-hours."]}}